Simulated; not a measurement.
{"formula": "CaV4O6", "space_group": "P2_1/m", "property": "electronic permittivity and Born charges", "method": {"name": "HSE06 perturbation theory, with the ions held, on the structure from r²SCAN+U (U = 1 eV on V), in its magnetic order", "program": "dft", "known_error": "In our tests of HSE06 on 15 magnetic insulators, beside four in which it gave no value or didn't finish, the electronic permittivity was typically 6% from the measured one, and no crystal's mean error was much over 10%, except in two compounds of Eu, whose values were 20 and 51% too high."}, "notes": ["The indices and the reflectance, at normal incidence, hold well below the gap and above the vibrations, and the polarisability is by Clausius and Mossotti's relation. A single permittivity is a mean over directions, and the single index and the reflectance follow from the mean electronic permittivity. The principal indices are listed lowest first, and the birefringence is their spread.", "Tensors have x along a and y in the plane of a and b, and a Born tensor is that of the atom at its site's listed position, with a row for each direction of the field. An element's sites are numbered in the structure's order.", "The remaining notes are on the crystal's structure and ground state.", "In our tests on oxides, the gap in r²SCAN with a U missed measured ones by 0.5 eV on average, and was about as often too wide as too narrow.", "r²SCAN+U can choose the wrong magnetic order, or give one to a crystal that really has none.", "With a U, an order of the d orbitals can distort a crystal far more than it really does."], "caution": "Some of these results are doubtful; see the notes after them.", "values": {"electronic_permittivity": 18.2, "refractive_index": 4.26, "principal_refractive_indices": [2.198, 3.146, 6.31], "birefringence": 4.112, "reflectance_below_the_gap": 0.384, "electronic_polarisability_Å3_per_formula_unit": 23.4, "electronic_permittivity_tensor": [[6.36, 0, -2.33], [0, 39.8, 0], [-2.33, 0, 8.37]], "born_charges_e": [{"site": "Ca", "mean": 1.08, "tensor": [[2.45, 0, 0.2], [0, -1.65, 0], [-0.02, 0, 2.42]]}, {"site": "V1", "mean": -1.4, "tensor": [[2.76, 0.88, -0.19], [-0.23, -9.44, -2.83], [-0.19, -1.04, 2.46]]}, {"site": "V2", "mean": 6.01, "tensor": [[2.46, 0.77, -0.09], [0.51, 12.76, 1.23], [0.1, -0.99, 2.82]]}, {"site": "O1", "mean": -5.08, "tensor": [[-2.67, 1.39, 1.64], [-0.38, -7.69, 10.42], [0.47, -2.27, -4.87]]}, {"site": "O2", "mean": 7.47, "tensor": [[-1.51, 0, -0.04], [0, 25.72, 0], [0.06, 0, -1.78]]}, {"site": "O3", "mean": -2.64, "tensor": [[-2.11, 1.17, -1.14], [2.88, -5.57, -13.03], [-0.36, -2.02, -0.23]]}, {"site": "O4", "mean": -3.71, "tensor": [[-2.25, 0.35, 0.52], [1.79, -5.94, -12.09], [0.2, -0.74, -2.93]]}]}, "structure": {"cell": {"a": 3.039, "b": 15.339, "c": 5.14, "beta": 106.02}, "sites": [["Ca", "2e", 0.1485, 0.25, 0.3141], ["V", "4f", 0.0978, 0.6344, 0.1856], ["V", "4f", 0.3774, 0.5425, 0.7165], ["O", "2a", 0, 0, 0], ["O", "2e", 0.8133, 0.25, 0.6637], ["O", "4f", 0.2633, 0.0825, 0.5481], ["O", "4f", 0.4629, 0.6551, 0.9112]], "relaxed_in": "r²SCAN+U (U = 1 eV on V)", "starting_structure": "a calculated one from the Materials Project"}, "ground_state": {"method": "r²SCAN+U", "program": "dft", "energy_above_hull_meV_per_atom": 17, "magnetic_order": "antiferromagnetic"}, "notes_on_the_results": {"notes": ["Those differ slightly, which adds to the error of any difference between the runs, and can by itself fail a check.", "The field's first k-mesh was too coarse, so HSE06's response is from a finer one.", "Where the gap without exact exchange is narrow or closed, as it is here, HSE06's electronic permittivity can be far off.", "In HSE06, a Born charge on O is over +5 e in one direction, as in very few of our runs. So the electrons may be near an instability, and these values far off.", "The structure's stability wasn't tested in HSE06. In PBEsol+U a vibration at Γ is imaginary, at 297i cm⁻¹.", "The remaining notes are on the crystal's structure and ground state.", "The crystal's relaxation began in space group Cmcm with 22 atoms in the primitive cell, and didn't keep that symmetry."]}, "run_times": {"this_property": ["HSE06 single point (44 atoms, 20 k-points, spin-polarised): 23 min on 16 vCPUs (AMD EPYC).", "HSE06 DFPT permittivity and Born charges with their ground state (44 atoms, 20 k-points, spin-polarised): 6.3 h on 32 vCPUs (AMD EPYC).", "PBEsol+U single point, 2 runs (44 atoms, 20 k-points, spin-polarised): 29 to 31 s each on 4 vCPUs (AMD EPYC).", "PBEsol+U single point (44 atoms, 84 k-points, spin-polarised): 36 s on 16 vCPUs (AMD EPYC).", "PBEsol+U search for the lowest filling of the orbitals (44 atoms, 9 k-points, spin-polarised, light settings): 31 s on 4 vCPUs (AMD EPYC).", "PBEsol+U single point with band energies, 2 runs (44 atoms, 84 k-points, spin-polarised): 58 s (bands at 21 k-points) and 2.1 min (bands at 127 k-points) on 16 vCPUs (AMD EPYC).", "HSE06 DFPT permittivity and Born charges with their ground state (44 atoms, 84 k-points, further k-points of its own for the field's response, spin-polarised): 70 min on 32 vCPUs (AMD EPYC).", "Together these used 246 vCPU-hours."]}}